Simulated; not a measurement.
{"formula": "La3Co2O9", "space_group": "Cc", "property": "relaxed structure and formation energy", "method": {"name": "r²SCAN+U (U = 2.3 eV on Co)", "program": "dft", "known_error": "On oxides and halides with a U in our tests, it missed measured formation enthalpies by 0.03 eV per atom and volumes by 1% on average. Its competing phases and elements may have used any of our builds. Put on one zero, their energies agreed within 0.13 meV per atom in nine of ten, but about one magnetic run in fifty ended in another state."}, "notes": ["A learned potential took the relaxation's first steps, and DFT finished it. No distortion of lower symmetry was looked for, except any that an order of spins or orbitals brings, so the crystal may be unstable against one.", "The hull is built from a list of measured and predicted phases of these elements, in the same method. Most of those were relaxed by a learned potential and then loosely by DFT, which in a few left the potential's cell as it was.", "The energies of the metals with a U, and of O₂, F₂ and Cl₂, each have a shift that is fitted to measured formation enthalpies.", "A label such as La1 counts that element's sites, in the structure's order.", "The formation energy is relative to double hcp La, Co's fitted energy and O₂'s fitted energy.", "Our list of phases has no other structure of this formula, so none was compared.", "Its gap is called direct or indirect in the zone of the magnetic cell, which is twice as large as the crystal's primitive cell and folds its bands.", "In our tests on oxides, the gap in r²SCAN with a U missed measured ones by 0.5 eV on average, and was about as often too wide as too narrow.", "r²SCAN+U can choose the wrong magnetic order, or give one to a crystal that really has none.", "With a U, an order of the d orbitals can distort a crystal far more than it really does."], "caution": "Some of these results are doubtful; see the notes after them.", "values": {"formation_energy_eV_per_atom": -2.423, "energy_above_hull_meV_per_atom": 96, "band_gap_eV": 0.81, "gap_is_direct": true, "least_direct_gap_eV": 0.81, "density_g_per_cm3": 6.96, "volume_Å3_per_atom": 11.57, "magnetic_order": "antiferromagnetic", "kind_of_order_is_decided_in_this_method": true, "net_moment_μB_per_formula_unit": 0.0, "dimensions_of_bonding": 3, "is_polar": true, "nearest_neighbours_Å": {"Co–O": 1.71, "La–O": 2.57}, "neighbours": {"La1, La2 and La3": "12 O at 2.57 to 2.82 Å [LaO₁₂ anticuboctahedron]", "Co1 and Co2": "6 O at 1.71 to 1.93 Å [CoO₆ octahedron, uneven bonds, angles 81 to 101°]", "O1, O2, O3, O4, O7 and O9": "1 Co at 1.71 to 1.83 Å and 4 La at 2.57 to 2.82 Å", "O5, O6 and O8": "2 Co at 1.91 to 1.93 Å (81 to 82° apart) and 4 La at 2.67 to 2.78 Å"}, "shortest_distances_of_other_pairs_Å": {"Co–Co": 2.51, "La–Co": 3.15, "La–La": 3.7}, "lowest_mixture_of_other_formulas": [{"formula": "La2O2(O2)", "space_group": "C2/m", "share_of_atoms": 0.643, "formation_energy_eV_per_atom": -3.24, "structure_is_by_analogy": true}, {"formula": "Co3O4", "space_group": "Fd-3m", "share_of_atoms": 0.333, "formation_energy_eV_per_atom": -1.309, "structure_is_from": "the Materials Project"}, {"formula": "O2", "share_of_atoms": 0.024}], "energy_above_that_mixture_meV_per_atom": 96}, "structure": {"cell": {"a": 10.362, "b": 9.241, "c": 6.837, "beta": 98.22}, "sites": [["La", "4a", 0, 0.076, 0], ["La", "4a", 0.1566, 0.4135, 0.8117], ["La", "4a", 0.3346, 0.0865, 0.6613], ["Co", "4a", 0.2332, 0.2516, 0.2544], ["Co", "4a", 0.4219, 0.2517, 0.0612], ["O", "4a", 0.0727, 0.164, 0.6724], ["O", "4a", 0.0833, 0.3304, 0.1374], ["O", "4a", 0.1695, 0.0786, 0.3167], ["O", "4a", 0.2481, 0.3336, 0.4814], ["O", "4a", 0.2512, 0.1711, 0.0005], ["O", "4a", 0.3246, 0.4099, 0.1531], ["O", "4a", 0.3993, 0.3367, 0.8201], ["O", "4a", 0.4049, 0.1716, 0.3165], ["O", "4a", 0.488, 0.0776, 0.9944]], "relaxed_in": "r²SCAN+U (U = 2.3 eV on Co)", "before_relaxation": {"source": "a calculated one from the Alexandria database", "space_group": "R-3c", "cell": {"a": 9.248, "c": 13.259}, "sites": [["La", "18e", 0.3399, 0, 0.25], ["Co", "12c", 0, 0, 0.1543], ["O", "18e", 0.8408, 0, 0.25], ["O", "36f", 0.0023, 0.1739, 0.4097]]}}, "notes_on_the_results": {"notes": ["The crystal's relaxation began in space group R-3c with 28 atoms in the primitive cell, and didn't keep that symmetry.", "Through its 12 O, each La shares faces with 8 La and 4 Co, and corners with 6 La and 4 Co. Through its 6 O, each Co shares faces with 6 La and 1 Co, and corners with 6 La.", "Occupations of the d shells' natural orbitals, out of 1 for each spin, with U = 2.3 eV on Co: Co2, majority 1.00, 0.99 × 2, 0.54 × 2 and minority 0.99, 0.98, 0.44, 0.41, 0.23; Co1, majority 1.00 × 2, 0.99, 0.63, 0.62 and minority 0.99, 0.54, 0.47, 0.42, 0.39.", "The electrons with a U may settle in several states, and this is the lowest that a search found in this cell. The orbitals with a U have less symmetry than the starting structure, and the atoms were free to follow."]}, "run_times": {"relaxation_and_ground_state": ["The learned potential PET-OMat, first guess at the structure, which DFT may not use (28 atoms): 5 s on 4 vCPUs (AMD EPYC).", "r²SCAN+U single point, 6 runs (28 atoms, 32 k-points, spin-polarised): 40 s to 2.5 min each on 4 vCPUs (Intel Xeon), summing to 7.8 min.", "r²SCAN+U single point, 31 runs: from 11 s (28 atoms, 75 k-points, light settings) to 2.1 min (56 atoms, 36 k-points, spin-polarised, light settings) on 16 vCPUs, summing to 28 min.", "r²SCAN+U search for the lowest filling of the orbitals, 3 runs (28 atoms, spin-polarised, light settings): from 18 min (12 k-points) to 27 min (3×3×3 k-mesh) on 4 vCPUs (Intel Xeon), summing to 69 min.", "r²SCAN+U search for the lowest filling of the orbitals (56 atoms, 6 k-points, spin-polarised, light settings): 65 s on 16 vCPUs (AMD EPYC).", "r²SCAN+U relaxation, 15 runs (spin-polarised): from 57 s (28 atoms, 120 k-points, 2 steps) to 10 min (56 atoms, 36 k-points, 15 steps) on 16 vCPUs, summing to 54 min.", "r²SCAN+U single point with band energies, 2 runs (56 atoms, 60 k-points, spin-polarised): 4.2 min (bands at 40 k-points) and 4.3 min (bands at 93 k-points) on 16 vCPUs (Intel Xeon).", "Together these used 29 vCPU-hours."]}}